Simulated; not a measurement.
{"step": "SiH4* → SiH3* + H*", "covered_by": "Cl*, 8 in the cell, or 7.8 a nm²", "face": "Ir(111)", "about": "Part of a network of reactions for the thermal atomic layer deposition of Ir on itself. The slab was cut from the crystal at rev-vdW-DF2's lattice (a = 3.859 Å), and is 11.1 Å thick, with its lowest 67% of atoms held. In rev-vdW-DF2's tests of this slab with Cl, CO and an adatom, a finer k-mesh than the energies' moved an energy of adsorption by up to 0.02 eV (1.0%), a wider cell (where the site was the same) by 0.05 eV (2.3%), and more held layers by 0.06 eV (2.9%), where the percentages are of those energies' mean size.", "method": "Plane-wave PAW DFT in our DFT code. rev-vdW-DF2 made the structures and vibrations, from starts that learned potentials proposed, and r²SCAN+rVV10, optB88-vdW and RPBE are single points on those structures. optB88-vdW is close kin to rev-vdW-DF2, so their agreement shows little. RPBE has no dispersion, so it binds large fragments too weakly, to the slab and to each other. A star marks what is adsorbed. Energies are electronic, with no zero-point energy unless they say so. PET-MAD ran with D3 dispersion. The slab is Ir96, with its lowest 64 atoms held, in a cell of 1.03 nm² by 27.5 Å, with a dipole correction. Its k-mesh is 2×2 shifted for structures and 3×3 shifted for energies, which are extrapolated from a Gaussian smearing of 0.2 eV. Each energy had a search for lower electronic states. rev-vdW-DF2's also tested for a magnet, and the other methods have spin only where it found one. In a bond or a structure the slab's atoms are marked (s) and the layer's (l), and z is from the slab's highest atom under the layer alone. Atoms count as bonded within 1.22 times the sum of their covalent radii plus 0.1 Å, and hollows of different stacking aren't told apart. Wavenumbers are with the slab held still, so by the reduced mass the stretch of a bond to one of its atoms is too low, by up to about half where that atom is much the lighter. The layer is held still too, so the stretch of a heavy atom's bond to one of its light atoms can be several times too low. The layer's copies are spectators, and whatever the equation names is added to them. Every structure has that same count, which stay whole on the slab but are arranged anew, and its energy is taken against the layer alone, as its own search arranged it, which needn't be the lowest way. What is added can squeeze the spectators into the rest of a small cell, which can cost more than on a wide face at this coverage. Only a metal atom that is added, bare or in a complex, may bond to spectators, and not if one of its ligands is their like. Any other bond to one counts as another species, and so as another step. Whether such a layer would form, or last at a process's temperature, isn't tested here. Each reactant and product is at its lowest found, in a cell of its own with the whole layer. But SiH4* was sought by landing the free molecule, so a lower form may lie behind a barrier. A path may pass through such a form, and the values still count from the given one.", "the_layer_alone_in_rev-vdW-DF2": {"copies_by_their_bonds": {"Cl to 1 Ir": 4, "Cl to 3 Ir": 4}}, "search": "The learned potential PET-MAD began 18 scans and 40 guesses with the bonds half made, tried tops in 64 further arrangements of the spectators, and refined the lowest. DFT tried 3 of its lowest paths, and a lower one may exist. Moves between sites, of the spectators too, are taken to be faster than the step.", "known_errors": ["Against 15 barriers of small molecules on Ru, Rh, Ir and NiAl, derived from measurements (three are those of functionals that match molecular beams, one of them RPBE), the mean absolute error was 0.41 eV (46% of the mean size) in rev-vdW-DF2, 0.50 (55%) in r²SCAN+rVV10, 0.35 (39%) in optB88-vdW and 0.16 (18%) in RPBE. On average rev-vdW-DF2 put the 7 from the gas 0.56 eV (77%) too low, the 5 splittings on the surface 0.29 eV (31%) too low and the 3 recombinations 0.28 eV (22%) too high. In rev-vdW-DF2, 29 differences between them of over 0.2 eV (0.87 on average) were 58% off, and 86% had the right sign. So rev-vdW-DF2 missed our pass mark (0.2 eV and 25%, with differences under 50% off and 85% right in sign). RPBE met it. Trends between faces are barely tested. No measured case had a halogen, a precursor or a large ligand, or was on Mo or a silicide.", "That check is of clean faces. Among spectators only two values were checked, water's binding among O on Ru and CO's barrier to burning among O on Rh (with 0.44 of a layer, against the measured 0.5), and the mean absolute error was 0.18 eV (20% of the mean size) in rev-vdW-DF2, 0.33 (37%) in r²SCAN+rVV10, 0.18 (21%) in optB88-vdW and 0.27 (30%) in RPBE. These are too few for a pass.", "A lower arrangement may exist. A fragment that is no step's reactant has seldom had such a start.", "Of 161 random states and tops on covered faces, a search twice as long from another seed found one lower by over 0.1 eV for 29 (18%), by 1.12 eV at most, and only a higher one for 25. It found one for 1 of the 2 that had none.", "In 14 random cases with no spin in the narrower cells, VASP's r²SCAN+rVV10 gave the saddles' heights over their two ends within 0.008 eV of this program's on average (1.0% of their mean size), and 0.04 eV at worst."], "outcome": "The top is a saddle that was converged on DFT's forces, with a negative curvature along its mode. DFT relaxations from its two sides gave the structures before and after it. Those could stop at 0.05 eV/Å, so either may be a shelf and no true minimum. The Si–H distance is already 1.99 Å in the minimum before this saddle, which is past what counts as a bond. ", "reaction_energy_eV": {"covered": {"rev-vdW-DF2": -1.36, "r²SCAN+rVV10": -1.66, "optB88-vdW": -1.14, "RPBE": -0.54, "range": "1.12 eV, 95% of their mean size (0.52 eV without RPBE)", "signs": "agree"}}, "in_rev-vdW-DF2": {"apart": {"SiH4*": "it lies clear of the slab", "H*": "H to 1 Ir", "SiH3*": "Si to 3 Ir; H to 1 Ir (×2)"}, "along_the_path": {"before": {"eV_against_the_top_on_the_structures_mesh": -0.29, "parting_Si1–H2_Å": 1.99, "bonded": "Si to 2 Ir; H to 1 Ir (×2)"}, "top": {"eV_against_the_top_on_the_structures_mesh": 0.0, "parting_Si1–H2_Å": 2.0, "bonded": "Si to 3 Ir; H to 1 Ir (×2)"}, "after": {"eV_against_the_top_on_the_structures_mesh": -0.23, "parting_Si1–H2_Å": 2.09, "bonded": "Si to 3 Ir; H to 1 Ir (×3)"}}, "at_the_top": {"bonds_to_the_slab_Å": {"Si1–Ir(s)": [2.35, 2.35, 2.74], "H2–Ir(s)": [1.61], "H5–Ir(s)": [1.61]}, "own_bonds_Å": {"Si1–H3": 1.49, "Si1–H4": 1.52}, "bader_charge_e": 1.01, "bader_charges_e": {"Si1": 2.27, "H2": -0.06, "H3": -0.58, "H4": -0.56, "H5": -0.06}, "work_function_eV": {"the_layer_alone": 6.01, "with_it": 5.92}, "wavenumbers_cm-1": "322i 217 225 391 447 462 483 584 607 659 814 1994 2051 2056 2167", "to_the_nearest_spectators_Å": ["H4–Cl(l) 2.48", "H2–Cl(l) 2.59", "H5–Cl(l) 2.59"], "structure_Å": "Si1 0.00 0.00 1.88; H2 -0.51 -1.91 1.57; H3 0.62 -0.36 3.19; H4 -1.30 0.75 2.07; H5 1.39 1.39 1.58; Ir(s) -0.30 -1.44 0.04; Ir(s) -1.65 0.95 -0.10; Ir(s) 1.10 0.98 0.04; Cl(l) -3.44 1.99 1.96; Cl(l) 1.32 -3.58 2.31; Cl(l) 3.76 0.64 2.31"}}, "notes": ["Past the top further bonds part, to give SiH2* + 2 H*, so the path doesn't end at the equation's products.", "Where a top lies below the reactants or the products, the barrier is only the rise to the higher of those."], "doubts": ["The barrier to getting through the layer from the gas has no estimate here, and may be what limits this step.", "Some of these results are doubtful; see the notes after them."], "notes_on_the_results": {"doubts": ["SiH4* has a pose 1.08 eV lower in rev-vdW-DF2 that counts as broken, though its Si–H distance is only 1.98 Å, so its energy depends on where a bond is taken to end.", "In rev-vdW-DF2 5 of 7 starts of SiH4* didn't stay as they were. The lowest of those became SiH* + 3 H*, 1.34 eV below the given state, which may be short-lived.", "On PET-MAD 9 of 56 starts of SiH4* broke up, so it may split where it reaches the slab, as most of those starts put it in a ready hole in the layer. Its state is only the lowest that stayed whole.", "SiH3* is 0.22 eV higher in rev-vdW-DF2 in the lowest pose found with no bond past the usual limit.", "In rev-vdW-DF2 1 of 5 starts of SiH3* didn't stay as they were. The lowest of those became SiH2* + H*, 0.17 eV below the given state, which may be short-lived."]}, "run_times": ["a search for a fragment's layers with the learned potential PET-MAD (112 atoms): 2,053 s on 16 vCPUs (AMD EPYC).", "anneals by molecular dynamics, and relaxations with a learned potential, and not DFT (104 atoms): 101 s on one shared H100.", "relaxations with a learned potential, and not DFT (104 atoms): 1 s on one shared H100.", "rev-vdW-DF2 relaxation of a slab in our DFT code, 5 runs (104 atoms): 65 to 185 s each on 16 vCPUs (AMD EPYC, Intel Xeon).", "rev-vdW-DF2 single point on a slab in our DFT code, with a search for lower electronic states, 3 runs (104 to 109 atoms): 75 to 558 s each on 16 vCPUs (AMD EPYC).", "a search for a fragment's poses with the learned potential PET-MAD (101 atoms): 198 s on 16 vCPUs (AMD EPYC).", "a search for a fragment's poses among spectators with the learned potential PET-MAD (109 atoms): 1,240 s on 16 vCPUs (Intel Xeon).", "a search for a step's saddles with the learned potential PET-MAD (109 atoms): 1,765 s on 16 vCPUs (Intel Xeon).", "rev-vdW-DF2 search for a saddle and its ends in our DFT code, with the learned potential PET-MAD choosing the steps, 3 runs (109 atoms): 275 to 1,619 s each on 16 vCPUs (AMD EPYC, Intel Xeon).", "r²SCAN+rVV10 single point on a slab in our DFT code, with a search for lower electronic states, 2 runs (104 to 109 atoms): 242 to 281 s each on 16 vCPUs (AMD EPYC).", "optB88-vdW single point on a slab in our DFT code, with a search for lower electronic states, 2 runs (104 to 109 atoms): 56 to 89 s each on 16 vCPUs (AMD EPYC).", "RPBE single point on a slab in our DFT code, with a search for lower electronic states, 2 runs (104 to 109 atoms): 60 to 84 s each on 16 vCPUs (AMD EPYC).", "rev-vdW-DF2 force constants of an adsorbate by finite differences in our DFT code (109 atoms): 730 s on 16 vCPUs (AMD EPYC)."]}